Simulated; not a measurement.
{"formula": "La2IrPtZn4", "space_group": "Amm2", "property": "electric field gradients and quadrupole couplings", "method": {"name": "r²SCAN", "program": "dft", "known_error": "These runs use's own PAW data, which differ from the ground state's."}, "notes": ["The gradients are for atoms at rest. Vzz is the tensor's principal value of largest size. A coupling is the size of eQVzz/h, for the isotope's tabulated quadrupole moment Q (Stone, IAEA, INDC(NDS)-0833, 2021). A site's number counts its element's sites in the structure's order.", "Spin–orbit coupling is left out, which can move the gradients at and beside Ir and Pt. In our tests it moved some heavy elements' by next to nothing, and Bi's in Bi₂Se₃ by over half.", "We haven't compared a gradient at Pt with measurement, so the known error doesn't cover it."], "structure": {"cell": {"a": 7.673, "b": 4.141, "c": 10.077}, "sites": [["La", "2a", 0, 0, 0], ["La", "2b", 0.5, 0, 0.1311], ["Ir", "2a", 0, 0, 0.2764], ["Pt", "2b", 0.5, 0, 0.8497], ["Zn", "4c", 0.1956, 0, 0.7185], ["Zn", "4c", 0.2982, 0, 0.4091]], "relaxed_in": "r²SCAN", "starting_structure": "a calculated one from the Open Quantum Materials Database"}, "values": {"sites": {"La1": {"Vzz_1e21_V_per_m2": 7.04, "asymmetry": 0.17, "isotope": "139La", "quadrupole_coupling_size_MHz": 35.1, "highest_NQR_line_MHz": 7.49}, "La2": {"Vzz_1e21_V_per_m2": 6.85, "asymmetry": 0.38, "isotope": "139La", "quadrupole_coupling_size_MHz": 34.1, "highest_NQR_line_MHz": 7.2}, "Ir": {"Vzz_1e21_V_per_m2": 34.9, "asymmetry": 0.73, "Vzz_axis": "along c (towards a neighbouring La)", "isotope": "191Ir", "quadrupole_coupling_size_MHz": 688, "highest_NQR_line_MHz": 373}, "Pt": {"Vzz_1e21_V_per_m2": 36.0, "asymmetry": 0.45}, "Zn1": {"Vzz_1e21_V_per_m2": 2.92, "asymmetry": 0.25, "isotope": "67Zn", "quadrupole_coupling_size_MHz": 8.62, "highest_NQR_line_MHz": 2.56}, "Zn2": {"Vzz_1e21_V_per_m2": -3.45, "asymmetry": 0.47, "isotope": "67Zn", "quadrupole_coupling_size_MHz": 10.2, "highest_NQR_line_MHz": 2.93}}}, "ground_state": {"method": "r²SCAN", "program": "dft", "energy_above_hull_meV_per_atom": 15, "magnetic_order": "none"}, "notes_on_the_results": {"notes": ["By Löwdin's projections in the DFT code, Ir's d orbitals hold 8.42 electrons, and dxy + dx²−y² − (dxz + dyz)/2 − dz² is +0.06, with z along the axis of Vzz. These counts move charge from anions to cations, so they compare only between sites with like neighbours, and to about 0.03 electron. A positive imbalance makes Vzz more positive, but uneven p orbitals, which aren't counted, often outweigh it.", "The gradient at Pt is what is left of large parts that cancel.", "The gradient at Ir is less sure than the known error says.", "At La1, La2, Pt, Zn1 and Zn2, a coarser mesh of k-points may change the gradient by up to a quarter, or by 0.04 × 10²¹ V/m² where it is small."]}, "run_times": {"this_property": ["r²SCAN single point with electric field gradients (8 atoms, 2,520 k-points): 4.4 min on 4 vCPUs (Intel Xeon).", "r²SCAN single point with electric field gradients on a coarser k-mesh as a check (8 atoms, 1,344 k-points): 67 s on 4 vCPUs (Intel Xeon).", "r²SCAN single point (8 atoms, 600 k-points): 55 s on 4 vCPUs (AMD EPYC).", "Together these used 26 vCPU-minutes."]}}